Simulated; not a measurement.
{"formula": "Mg3PN", "space_group": "Pm-3m", "property": "Bader charges", "method": {"name": "r²SCAN, with Bader's analysis of the density", "program": "our DFT code", "known_error": "In our tests on over 100 crystals, our DFT code's and VASP's mean charges of an element differed by 0.01 e in the median, and by about 0.3 e at most, in perchlorates, where our DFT code's match a calculation with all the electrons."}, "notes": ["A Bader charge is not an oxidation state: in a salt it's usually smaller, and in an alloy it also counts how the atoms share the space.", "Our own script averages the atoms' charges, and gives any maximum of the density on a bond between two like atoms of a non-metal or metalloid to those atoms.", "The remaining notes are on the crystal's structure and ground state.", "The gap in r²SCAN is typically 20 to 30% too narrow, by our tests."], "caution": "The crystal's structure or ground state is in some doubt; see the notes after the results.", "values": {"mean_charges_e": {"Mg": 1.67, "P": -2.48, "N": -2.54}, "mean_basin_volumes_Å3": {"Mg": 5.5, "P": 36.3, "N": 18.8}}, "structure": {"cell": {"a": 4.152}, "sites": [["Mg", "3c", 0, 0.5, 0.5], ["P", "1a", 0, 0, 0], ["N", "1b", 0.5, 0.5, 0.5]], "relaxed_in": "r²SCAN", "starting_structure": "a calculated one from the Open Quantum Materials Database"}, "ground_state": {"method": "r²SCAN", "program": "our DFT code", "energy_above_hull_meV_per_atom": 14, "magnetic_order": "none"}, "notes_on_the_results": {"notes": ["The remaining notes are on the crystal's structure and ground state.", "The crystal lies 14 meV per atom above another structure of this formula, one built by analogy with a form of Ca₃AsN, in space group Pnma."]}, "run_times": {"this_property": ["Our DFT code, r²SCAN single point with Bader charges (5 atoms, 9×9×9 k-mesh): 3 s on 4 vCPUs (AMD EPYC)."]}}